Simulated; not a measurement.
{"formula": "Sr2Co2O5", "space_group": "Ima2", "property": "magnetocrystalline anisotropy and orbital moments", "method": {"name": "r²SCAN with spin–orbit coupling, by second variation with a local stand-in for r²SCAN's exchange–correlation kernel in the spins' response", "program": "dft", "known_error": "On 20 ferromagnetic metals in our tests, given their measured structures and orders, it had the measured easy direction for 15 and the anisotropy constant within a factor of two for 10, but another order can reverse its sign."}, "notes": ["These values belong to the calculated collinear order, which may well not be the real one, and another order would have others.", "The finest k-mesh has 1,176 points, with 134 empty bands and a smearing of 0.1 eV.", "The remaining notes are on the crystal's structure and ground state.", "A real form can lie above another if it is made at high pressure or temperature. DFT can also misrank two forms, as r²SCAN puts rutile above anatase, and hcp Co above bcc.", "r²SCAN+U can choose the wrong magnetic order, or give one to a crystal that really has none."], "caution": "The crystal's structure or ground state is in some doubt; see the notes after the results.", "structure": {"cell": {"a": 16.097, "b": 5.471, "c": 5.367}, "sites": [["Sr", "8c", 0.1098, 0.0094, 0], ["Co", "4a", 0, 0, 0.4979], ["Co", "4b", 0.25, 0.5624, 0.0354], ["O", "4b", 0.25, 0.6185, 0.3901], ["O", "8c", 0.0043, 0.7486, 0.2494], ["O", "8c", 0.1436, 0.0311, 0.4878]], "relaxed_in": "r²SCAN+U (U = 2.3 eV on Co)", "starting_structure": "a measured one from the Crystallography Open Database"}, "values": {"anisotropy_constant_MJ_per_m3": null}, "ground_state": {"method": "r²SCAN+U", "program": "dft", "energy_above_hull_meV_per_atom": 28, "magnetic_order": "ferrimagnetic", "kind_of_order_is_decided_in_this_method": false}, "notes_on_the_results": {"notes": ["None of the figures below is given as a value, since it is an oxide or a halide that comes out as a metal, which is often false and then spoils the anisotropy.", "Spin–orbit coupling is added to the collinear state by second variation. In r²SCAN the spin moments within atomic spheres are Co1 −2.39, Co2 2.63, O1 0.32, O2 −0.16, O3 0.20 μB. This calculation leaves out the U, so its moments and gap differ from the ground state's. The net spin moment gives μ₀M = 0.08 T. The magnetic atoms are taken to be those of Co1 and Co2.", "The easiest direction comes out as a. Spins along c cost 0.0384 meV per magnetic atom more, and along b, the hardest, 0.2085. The barrier between the first two is K = 0.104 MJ/m³, to within about 0.031 from the k-points and their smearing.", "Orbital moments within atomic spheres, in second variation, with the spins along a and then along c, and positive where parallel to the atom's spin: Co1 0.052 and 0.091; Co2 0.069 and 0.047; O1 −0.001 and 0.003; O2 0.003 and 0.002; O3 0.000 and 0.003 μB.", "In the calculated order, spins are parallel out to 3.83 Å, and opposed in all of the Co1–Co2 pairs at 4.04 Å and in none of the Co2–Co2 pairs at 4.35 Å. An element's sites are numbered as they come in the structure. The real crystal's pattern can be another.", "The remaining notes are on the crystal's structure and ground state.", "Another structure of this formula, one from the Materials Project in space group Pnma, lies 26 meV per atom below the crystal.", "The magnetic order is undecided, since the lowest states are too close to rank with confidence.", "The crystal comes out as a metal with its U, which suits insulators: a U favours moments, and an order of charges or orbitals that would open a gap can be missed."]}, "run_times": {"this_property": ["r²SCAN single point with force-theorem magnetic anisotropy, 2 runs (18 atoms, 147 k-points, spin-polarised): 98 s and 4.9 min (1,176-point k-mesh for the non-self-consistent bands) on 16 vCPUs (AMD EPYC).", "pymatgen, Ewald sums of magnetic dipoles: 1 s on 4 vCPUs (AMD EPYC).", "Together these used 1.7 vCPU-hours."]}}